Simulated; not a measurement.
{"formula": "Co2Fe3Sb(PO4)6", "space_group": "P1", "property": "magnetic ground state among collinear orders", "method": {"name": "r²SCAN+U (U = 2.3 eV on Co and 2.5 eV on Fe)", "program": "dft", "known_error": "On oxides and halides with a U in our tests, it told rightly whether a magnet has a net moment or is an antiferromagnet in 158 of 184, missed measured ordered moments by 0.3 μB on average, and gave an order to 10 of 11 that really have none. Its competing phases and elements may have used any of our builds. Put on one zero, their energies agreed within 0.13 meV per atom in nine of ten, but about one magnetic run in fifty ended in another state."}, "notes": ["The moments are spins alone, and a site's is that within a sphere whose radius is about 0.4 of its atom's shortest bond.", "A label such as Co2 counts that element's sites, in the structure's order.", "The values with spin–orbit coupling rest on a further run, with no atom moved and the spins started along c. All the others leave it out.", "In our tests on oxides, the gap in r²SCAN with a U missed measured ones by 0.5 eV on average, and was about as often too wide as too narrow.", "With a U, an order of the d orbitals can distort a crystal far more than it really does."], "caution": "Some of these results are doubtful; see the notes after them.", "structure": {"cell": {"a": 8.481, "b": 8.482, "c": 8.484, "alpha": 60.72, "beta": 60.64, "gamma": 60.73}, "sites": [["Co", "1a", 0, 0, 0], ["Co", "1a", 0.4979, 0.4946, 0.4921], ["Fe", "1a", 0.144, 0.1443, 0.1446], ["Fe", "1a", 0.3546, 0.3542, 0.3559], ["Fe", "1a", 0.8567, 0.8558, 0.8565], ["Sb", "1a", 0.6425, 0.6425, 0.6432], ["P", "1a", 0.0469, 0.4523, 0.754], ["P", "1a", 0.2473, 0.958, 0.5457], ["P", "1a", 0.4524, 0.7538, 0.0476], ["P", "1a", 0.5463, 0.2469, 0.9591], ["P", "1a", 0.7539, 0.0471, 0.4538], ["P", "1a", 0.9593, 0.5459, 0.2471], ["O", "1a", 0.0579, 0.2557, 0.9101], ["O", "1a", 0.0927, 0.9365, 0.7435], ["O", "1a", 0.1095, 0.5041, 0.321], ["O", "1a", 0.1909, 0.9891, 0.387], ["O", "1a", 0.2381, 0.4434, 0.5887], ["O", "1a", 0.2551, 0.9087, 0.06], ["O", "1a", 0.3213, 0.1083, 0.504], ["O", "1a", 0.3876, 0.1899, 0.9906], ["O", "1a", 0.4145, 0.7543, 0.561], ["O", "1a", 0.444, 0.5885, 0.2391], ["O", "1a", 0.4913, 0.686, 0.8863], ["O", "1a", 0.5044, 0.3209, 0.1094], ["O", "1a", 0.5623, 0.4133, 0.7549], ["O", "1a", 0.5878, 0.2382, 0.446], ["O", "1a", 0.6096, 0.8221, 0.9976], ["O", "1a", 0.6863, 0.8854, 0.4932], ["O", "1a", 0.7443, 0.0924, 0.9376], ["O", "1a", 0.7552, 0.5623, 0.4138], ["O", "1a", 0.8217, 0.9981, 0.6108], ["O", "1a", 0.8851, 0.4914, 0.6868], ["O", "1a", 0.9089, 0.0597, 0.2568], ["O", "1a", 0.9387, 0.7435, 0.0921], ["O", "1a", 0.9899, 0.3874, 0.1907], ["O", "1a", 0.9971, 0.6096, 0.8221]], "relaxed_in": "r²SCAN+U (U = 2.3 eV on Co and 2.5 eV on Fe)", "starting_structure": "a calculated one from the Materials Project"}, "values": {"magnetic_order": "ferrimagnetic", "kind_of_order_is_decided_in_this_method": true, "net_moment_μB_per_formula_unit": 1.0, "magnetisation_T": 0.027, "site_moments_μB": {"Co2": 2.66, "Co1": 2.68, "Fe2": 4.01, "Fe1": -4.04, "Fe3": -4.02, "O4": -0.08, "O23": -0.08, "O8": -0.08, "O1": -0.03, "O6": -0.03, "O21": -0.04, "O12": 0.08, "O7": 0.08, "O3": 0.08, "O24": -0.07, "O15": -0.07, "O19": -0.07, "O2": -0.04, "O22": -0.03, "O17": -0.03, "O14": 0.07, "O5": 0.07, "O10": 0.07}, "with_spin_orbit": {"sizes_of_spin_moments_μB": {"Co": 2.67, "Fe": 4.02}, "net_spin_moment_μB_per_formula_unit": 1.0}, "without_it_on_the_same_k_points": {"sizes_of_spin_moments_μB": {"Co": 2.67, "Fe": 4.02}, "net_spin_moment_μB_per_formula_unit": 1.0}, "list_of_orders": [{"order": "the ground state's order (spins opposed in none of the Co2–Fe2 pairs at 2.89 Å, all of the Co1–Fe3 pairs at 2.96 Å, all of the Co1–Fe1 pairs at 2.98 Å and all of the Fe1–Fe2 pairs at 4.36 Å)", "energy_meV_per_magnetic_atom": -10.8}, {"order": "spins opposed in all of the Co2–Fe2 pairs at 2.89 Å, all of the Co1–Fe3 pairs at 2.96 Å, all of the Co1–Fe1 pairs at 2.98 Å and all of the Fe1–Fe2 pairs at 4.36 Å", "energy_meV_per_magnetic_atom": -10.0}, {"order": "spins opposed in none of the Co2–Fe2 pairs at 2.89 Å, none of the Co1–Fe3 pairs at 2.96 Å, none of the Co1–Fe1 pairs at 2.98 Å and all of the Fe1–Fe2 pairs at 4.36 Å", "energy_meV_per_magnetic_atom": -9.2}, {"order": "Co opposed to Fe (spins opposed in all of the Co2–Fe2 pairs at 2.89 Å, all of the Co1–Fe3 pairs at 2.96 Å, all of the Co1–Fe1 pairs at 2.98 Å and none of the Fe1–Fe2 pairs at 4.36 Å)", "energy_meV_per_magnetic_atom": -2.5}, {"order": "parallel spins", "energy_meV_per_magnetic_atom": 0}]}, "ground_state": {"method": "r²SCAN+U", "program": "dft", "energy_above_hull_meV_per_atom": 23}, "notes_on_the_results": {"notes": ["By their coarse meshes of k-points, the list's energies can be several meV off.", "The crystal's structure is within 0.1 Å of space group R3.", "The crystal's relaxation began in space group R3 with 36 atoms in the primitive cell, and didn't keep that symmetry.", "Spins are parallel out to 2.89 Å, and opposed in all of the Co1–Fe3 pairs at 2.97 Å and in all of the Co1–Fe1 pairs at 2.98 Å.", "This is the lowest state found from 43 collinear starts. The list's distances and energies, per Co or Fe atom, are from rougher runs with fewer k-points, on the structure relaxed from parallel spins. With the two compared states relaxed and with the full k-points, this state lies 10.8 meV per Co or Fe atom below parallel spins. The list leaves out further states, from −8.7 up.", "The electrons with a U may settle in several states, and this is the lowest that a search found in this cell. The orbitals with a U have less symmetry than the starting structure, and the atoms were free to follow. A run that starts from free atoms' orbitals, with high parallel spins, ends instead in a metal. That lies 56 meV per atom above the lowest state that a search of the orbitals finds, with both on a starting guess that a learned potential had relaxed and DFT hadn't."]}}